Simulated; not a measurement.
{"material": "P4/mmm CoPt(101) on P6₃/mmc Nb₄AlC₃(0001)", "family": "joints between two conductors", "design": {"substrate": "Nb4AlC3", "film": "CoPt", "fit": 1}, "method": "One abrupt interface between two stoichiometric slabs in vacuum, at 0 K, with the film strained to the substrate. Indices are on the axes of each space group's standard setting. Each crystal was relaxed beforehand in r²SCAN+rVV10 in VASP. The learned potential PET-MAD ranked its faces and endings, and with D3 chose the arrangement, and but for magnetic metals and some other magnets set the film's thinning and inner displacements and each slab's far face, which DFT holds as they are. r²SCAN+rVV10 in our DFT code (PAW, 480 eV, dipole correction) relaxed up to 6 Å on each side of the interface, and the same atoms of each slab alone, for up to three pairs of endings. The values are those of the pair with the highest work of separation less the cost of its two cuts, which is the potential's less what the bare slabs gain in DFT.", "check_against_measurements": {"summary": "The works were compared with published values for 30 pairs. The 6 pairs of solid elements, whose values rest on estimated surface energies, were 0.27 J/m² off (root mean square), but the 24 of a metal on a carbide, nitride or boride, mostly measured as liquid drops and then raised by 28% (the median by which the solid metals' calculated surface energies exceed their liquids' measured surface tensions), were 1.3 J/m² too high on average, and their differences hardly beat predicting none (1.15 against 1.26 J/m²). The work functions of 41 faces, nearly all of elements, were 0.31 eV off, and 0.11 eV too low on average. Works between other compounds, and the distance, are unchecked. About a fifth of the library was added after this comparison: most of its magnets, ordered alloys and semimetals, every crystal of over 24 atoms, and those with Pr, Nd or a noble gas.", "properties": {"work of separation": {"bar": "missed, with an error in a change of 1.18 J/m², against a bar of 0.45 and 1.44 for predicting no change", "least_change_taken_as_resolved": "1.45 J/m²"}, "contact potential": {"bar": "missed, with an error in a change of 0.41 eV, against a bar of 0.30 and 0.82 for predicting no change", "least_change_taken_as_resolved": "0.45 eV"}}}, "warnings": ["Nothing tests how far the two crystals would react in time, or whether this interface could be grown. Other faces, endings or oxygen contents can give very different values."], "substrate": {"formula": "Nb4AlC3", "space_group": "P6_3/mmc", "lattice_lengths_A": [3.135, 3.135, 24.262], "face": "(0001)", "cells_in_the_ending": 1, "outer_planes_before_relaxing": "Nb, C at 1.2 Å, Nb at 2.5 Å", "on_the_relaxed_bare_face": "each element's outermost atom lies at a depth of 0.0 Å for Nb, 1.1 Å for C and 9.8 Å for Al", "bare_work_function_eV": 4.59}, "film": {"formula": "CoPt", "space_group": "P4/mmm", "lattice_lengths_A": [2.672, 2.672, 3.711], "face": "(101)", "cells_in_the_ending": 1, "outer_planes_before_relaxing": "CoPt, CoPt at 2.2 Å", "on_the_relaxed_bare_face": "each element's outermost atom lies at a depth of 0.0 Å for Pt and 0.1 Å for Co", "note": "The lattice lengths are the unstrained crystal's, and the bare levels the strained film's.", "bare_work_function_eV": 5.03}, "fit": "2 cells of CoPt(101) on 3 of Nb₄AlC₃(0001), with [11-1] along [1-100], in 25.5 Å² and 48 atoms; the film is strained by +2.8% and +1.6% in the plane and −2.5% along its normal", "values": {"work_of_separation_J_per_m2": 4.82, "shortest_distance_across_A": 2.54, "contact_potential_eV": 0.43}, "standard_errors": {}, "definitions": {"work_of_separation_J_per_m2": "The energy to part the interface into two relaxed slabs, with the film still strained.", "shortest_distance_across_A": "The shortest distance between an atom of the substrate and one of the film.", "contact_potential_eV": "The film's work function less the substrate's, on the bare faces that join."}, "search": ["the learned potential PET-MAD, with D3's dispersion, relaxed 32 placings of 2 pairs of endings, and has a work of separation of 5.81 J/m² for this one", "Nb₄AlC₃ ends, before relaxing and in one cell of its face, in Nb, C at 1.2 Å, Nb at 2.5 Å", "CoPt ends, before relaxing and in one cell of its face, in CoPt, CoPt at 2.2 Å", "CoPt's (101) is (111) on the fcc-like axes that are often used for it", "the potential has no spin, and was given Ni in place of Co", "in the search, ferromagnetic CoPt kept its bulk's structure throughout"], "other_endings": ["in the same DFT with Nb₄AlC₃ ending in Al, Nb at 2.3 Å, which ranks 0.42 J/m² behind: contact potential +0.74 eV and work of separation 4.39 J/m², with a bare work function of 4.29 eV for Nb₄AlC₃ and Pt–Al nearest across (its joined cell's furthest atom, of Al, moved 0.71 Å)"], "bonding": "shortest distance across 2.54 Å (Co–Nb, the film's atom first); contacts within 1.17 times their covalent radii and 0.7 Å of both atoms' shortest: Co–Nb 11.7 per nm² at 2.54–3.25 Å, Pt–Nb 23.5 per nm² at 2.60–3.06 Å", "structure": {"cell_A": [[0.0, 5.43, 0.0], [-4.703, -2.715, 0.0], [0.0, 0.0, 35.84]], "symbols": "Al Nb C Nb C Nb C Nb Al Nb C Nb C Nb C Nb Al Nb C Nb C Nb C Nb Co Pt Co Pt Co Pt Co Pt Co Pt Co Pt Co Pt Co Pt Co Pt Co Pt Co Pt Co Pt", "substrate_atoms": 24, "positions_from_the_learned_potential_A": [[-1.56, 0.9, 6.6], [-3.14, 0.0, 8.81], [-3.14, 1.81, 9.98], [-1.57, 0.91, 11.28], [-3.14, -0.0, 12.61], [-3.14, 1.8, 13.96], [-1.58, 0.9, 15.3], [-3.17, -0.06, 16.44], [-3.13, 3.62, 6.6], [-0.0, 0.0, 8.81], [-0.0, 1.81, 9.98], [-3.14, -1.81, 11.28], [-4.7, 2.72, 12.61], [-0.02, 1.82, 13.93], [-3.14, -1.81, 15.2], [-4.67, -2.66, 16.45], [-4.7, 0.9, 6.6], [-1.57, 2.72, 8.81], [-1.57, -0.91, 9.98], [-0.0, 3.62, 11.28], [-1.57, 2.72, 12.61], [-1.55, -0.89, 13.95], [-4.7, 0.92, 15.3], [-1.57, 2.73, 16.4], [-2.18, 1.87, 29.24], [-4.53, 0.52, 29.24], [-1.38, 3.26, 27.12], [-1.38, 0.55, 27.12], [-0.58, 4.65, 25.01], [-0.58, 1.94, 25.01], [-2.12, 1.97, 22.89], [-4.48, 0.61, 22.89], [-1.32, 3.36, 20.78], [-1.32, 0.65, 20.78], [-2.87, 0.68, 18.66], [-0.52, 2.04, 18.66], [-4.53, -2.2, 29.24], [-2.18, -0.84, 29.24], [-3.73, -0.81, 27.12], [-3.73, 1.91, 27.12], [-2.93, 0.58, 25.01], [-2.93, 3.3, 25.01], [-4.48, -2.1, 22.89], [-2.12, -0.74, 22.89], [-3.67, -0.71, 20.78], [-3.67, 2.0, 20.78], [-0.52, 4.75, 18.66], [-2.87, 3.39, 18.66]], "relaxed_positions_A": [[-1.56, 0.9, 6.6], [-3.14, 0.0, 8.81], [-3.14, 1.81, 9.98], [-1.57, 0.91, 11.28], [-3.14, -0.0, 12.61], [-3.14, 1.81, 13.96], [-1.58, 0.9, 15.27], [-3.16, -0.06, 16.44], [-3.13, 3.62, 6.6], [-0.0, 0.0, 8.81], [-0.0, 1.81, 9.98], [-3.14, -1.81, 11.28], [-4.71, 2.72, 12.61], [-0.0, 1.81, 13.94], [-3.14, -1.82, 15.21], [-4.67, -2.68, 16.44], [-4.7, 0.9, 6.6], [-1.57, 2.72, 8.81], [-1.57, -0.91, 9.98], [-0.0, 3.62, 11.28], [-1.57, 2.71, 12.6], [-1.57, -0.91, 13.95], [-4.7, 0.91, 15.26], [-1.57, 2.72, 16.41], [-2.17, 1.93, 29.38], [-4.52, 0.57, 29.38], [-1.37, 3.32, 27.27], [-1.37, 0.6, 27.27], [-0.56, 4.71, 25.15], [-0.56, 1.99, 25.15], [-2.12, 2.01, 23.04], [-4.47, 0.67, 23.01], [-1.32, 3.37, 20.87], [-1.29, 0.73, 20.89], [-2.85, 0.76, 18.83], [-0.46, 2.04, 18.67], [-4.52, -2.14, 29.38], [-2.17, -0.79, 29.38], [-3.72, -0.75, 27.27], [-3.72, 1.96, 27.27], [-2.92, 0.64, 25.15], [-2.92, 3.35, 25.15], [-4.46, -2.04, 23.02], [-2.11, -0.69, 23.01], [-3.63, -0.66, 20.89], [-3.65, 2.09, 20.9], [-0.61, 4.7, 18.81], [-2.88, 3.43, 18.65]], "largest_force_eV_per_A": 0.073}, "run_times": ["structure search with the learned potential PET-MAD and D3 (48 atoms): 99 s on 16 vCPUs (AMD EPYC).", "r²SCAN+rVV10 relaxation of a slab in our DFT code, 5 runs (24 to 48 atoms): 31 to 3,486 s each on 16 vCPUs (AMD EPYC, Intel Xeon).", "r²SCAN+rVV10 single point of a slab in our DFT code, 5 runs (24 to 48 atoms): 20 to 2,148 s each on 16 vCPUs (AMD EPYC, Intel Xeon)."]}